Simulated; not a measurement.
{"formula": "Sr2SnSe3", "space_group": "C2/c", "property": "spin–orbit splittings at the band edges", "method": {"name": "r²SCAN with spin–orbit coupling", "program": "dft", "known_error": "In our tests on 11 semiconductors with no atom heavier than tellurium, r²SCAN's split-off energies were typically 5% under the measured ones (in Carrier and Wei, arXiv:cond-mat/0403409), while its gaps are usually too narrow, and its spin splittings have had only one test against measurement (Sakano et al., arXiv:1205.3005)."}, "notes": ["The bands, and so the gap, were made self-consistent with spin–orbit coupling, with no atom moved.", "The crystal has an inversion, which with time reversal keeps every level twofold, so no band's spins are split.", "Coordinates of k are in the reciprocal axes of the conventional cell.", "The remaining notes are on the crystal's structure and ground state.", "The gap in r²SCAN+rVV10 is typically 20 to 30% too narrow, by our tests."], "structure": {"cell": {"a": 13.845, "b": 6.197, "c": 8.737, "beta": 108.4}, "sites": [["Sr", "8f", 0.1663, 0.0006, 0.0831], ["Sn", "4e", 0, 0.4882, 0.25], ["Se", "4e", 0, 0.0375, 0.25], ["Se", "8f", 0.1646, 0.4996, 0.5824]], "relaxed_in": "r²SCAN+rVV10", "starting_structure": "a calculated one from the Alexandria database"}, "values": {"r²SCAN_gap_without_the_coupling_eV": 1.9, "r²SCAN_gap_with_the_coupling_eV": 1.86, "valence_top_at": "near k = (0.33, 0.5, 0.25)", "conduction_bottom_at": "zone-boundary point k = (0.5, 0.5, 0)", "valence_spin_splitting_meV": 0, "valence_spin_splitting_coefficient_α_eV_Å": 0, "conduction_spin_splitting_meV": 0, "conduction_spin_splitting_coefficient_α_eV_Å": 0}, "ground_state": {"method": "r²SCAN+rVV10", "program": "dft", "energy_above_hull_meV_per_atom": 34, "magnetic_order": "none"}, "notes_on_the_results": {"notes": ["Without the coupling, neither edge is a threefold level that lies clear of the other bands, so no split-off energy is given."]}, "run_times": {"this_property": ["r²SCAN single point, 2 runs (12 atoms): 11 s (30 k-points) and 22 s (120 k-points) on 4 vCPUs (AMD EPYC).", "r²SCAN single point with band energies (12 atoms, 30 k-points, bands at 74 k-points): 13 s on 16 vCPUs (AMD EPYC).", "r²SCAN single point with band energies (12 atoms, 30 k-points, bands at 30 k-points): 25 s on 4 vCPUs (AMD EPYC).", "r²SCAN+SOC single point with band energies (12 atoms, 30 k-points, with a search for the band edges over many further k-points): 17 s on 16 vCPUs (AMD EPYC).", "Together these used 12 vCPU-minutes."]}}